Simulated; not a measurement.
{"formula": "Mn3Ga2Al", "space_group": "Cmmm", "property": "electric field gradients and quadrupole couplings", "method": {"name": "r²SCAN", "program": "dft", "known_error": "In our tests on 74 crystals, none a known magnet or with a U, 83 quadrupole couplings lay typically 10% from the measured ones, but small ones can be far off, and in four salts with nearly degenerate d orbitals Fe's Mössbauer splittings were mostly 1.6 to 3 times too large."}, "notes": ["The gradients are for atoms at rest. Vzz is the tensor's principal value of largest size. A coupling is the size of eQVzz/h, for the isotope's tabulated quadrupole moment Q (Stone, IAEA, INDC(NDS)-0833, 2021). A site's number counts its element's sites in the structure's order.", "The gradients are those of the magnetic state, whose order, uneven filling of the orbitals or slight distortion can give a site a gradient or an asymmetry that the structure's symmetry forbids. Where it makes a site's atoms differ, the largest is given. An NQR line leaves out the hyperfine field of that order, which would split it.", "The remaining notes are on the crystal's structure and ground state.", "r²SCAN can give a metal moments that are too large, or that the real one lacks, and can choose the wrong order.", "r²SCAN's large moments on Mn made several metals' volumes over 5% too large in our tests."], "caution": "Some of these results are doubtful; see the notes after them.", "values": {"sites": {"Mn1": {"Vzz_1e21_V_per_m2": 4.97, "asymmetry": 0.39, "isotope": "55Mn", "quadrupole_coupling_size_MHz": 39.6, "highest_NQR_line_MHz": 11.6}, "Mn2": {"Vzz_1e21_V_per_m2": 5.14, "asymmetry": 0.17, "isotope": "55Mn", "quadrupole_coupling_size_MHz": 41.0, "highest_NQR_line_MHz": 12.2}, "Ga": {"Vzz_1e21_V_per_m2": -3.26, "asymmetry": 0.07, "isotope": "69Ga", "quadrupole_coupling_size_MHz": 13.5, "highest_NQR_line_MHz": 6.74}, "Al": {"Vzz_1e21_V_per_m2": -1.28, "asymmetry": 0.02, "Vzz_axis": "along c", "isotope": "27Al", "quadrupole_coupling_size_MHz": 4.54, "highest_NQR_line_MHz": 1.36}}}, "structure": {"cell": {"a": 3.924, "b": 11.778, "c": 3.641}, "sites": [["Mn", "2a", 0, 0, 0], ["Mn", "4i", 0, 0.3328, 0], ["Ga", "4j", 0, 0.1646, 0.5], ["Al", "2c", 0.5, 0, 0.5]], "relaxed_in": "r²SCAN", "starting_structure": "a calculated one from the Alexandria database"}, "ground_state": {"method": "r²SCAN", "program": "dft", "energy_above_hull_meV_per_atom": 0, "magnetic_order": "antiferromagnetic"}, "notes_on_the_results": {"notes": ["By Löwdin's projections, Al's p orbital along the axis of Vzz holds 0.95 electrons, and the two across it 0.79 each on average. These counts move charge from anions to cations, so they compare only between sites with like neighbours, and to about 0.03 electron. In our tests an imbalance of under 0.2 electron followed the gradient poorly.", "At Mn1, Mn2 and Ga, a coarser mesh of k-points may change the gradient by up to a quarter, or by 0.04 × 10²¹ V/m² where it is small.", "The remaining notes are on the crystal's structure and ground state.", "Against the structure on which the magnetic orders were first compared, the lowest one's relaxation strains the crystal by up to 3.3%."]}, "run_times": {"this_property": ["r²SCAN single point with electric field gradients, 2 runs (12 atoms, spin-polarised): 16 s (540 k-points) and 24 s (1,152 k-points) on 16 vCPUs (AMD EPYC).", "r²SCAN single point (12 atoms, 540 k-points, spin-polarised): 18 s on 16 vCPUs (AMD EPYC).", "Together these used 15 vCPU-minutes."]}}